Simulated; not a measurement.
{"formula": "ZrCo4Si2", "space_group": "P4_2/mnm", "property": "magnetocrystalline anisotropy and orbital moments", "method": {"name": "r²SCAN with spin–orbit coupling, in the projected form, by second variation, summed by tetrahedra, without the spins' canting", "program": "dft", "known_error": "On 20 ferromagnetic metals in our tests, given their measured structures and orders, it had the measured easy direction for 16 and the anisotropy constant within a factor of two for 10, but another order can reverse its sign. r²SCAN has no unique form for spins that can tilt. On 60 random magnets with small cells, in the DFT code but with smearing, older PAW data and coarser k-meshes, the spin–orbit part in its multicollinear form, which we trust less, differed from the projected form's by a median of 21%, and had the other sign for 6."}, "notes": ["The anisotropy field is 2K/M, the magnetic hardness is √(K/μ₀M²), and the bound on the energy product is for a coercivity as large as that field.", "The anisotropy is for 0 K, and includes the dipolar energy. We haven't tested the orbital moments against measurements.", "The remaining notes are on the crystal's structure and ground state.", "r²SCAN puts the magnetic metals Cr, Fe and Co too low in energy beside many of their compounds, so one that has been made can seem unstable, most of all where that element is among its competing phases.", "r²SCAN can give a metal moments that are too large, or that the real one lacks, and can choose the wrong order."], "structure": {"cell": {"a": 6.867, "c": 3.751}, "sites": [["Zr", "2a", 0, 0, 0], ["Co", "8i", 0.1515, 0.5919, 0], ["Si", "4f", 0.2848, 0.2848, 0]], "relaxed_in": "r²SCAN", "starting_structure": "a calculated one from the Alexandria database"}, "values": {"anisotropy_constant_MJ_per_m3": 1.07, "anisotropy_energy_meV_per_magnetic_atom": 0.15, "easy_axis": "c", "direction_is_clear_of_the_k_point_error": true, "anisotropy_field_T": 3.5, "magnetic_hardness_parameter": 1.5, "bound_on_the_energy_product_kJ_per_m3": 118, "spin_magnetisation_T": 0.77, "orbital_moments_μB": {"spins along c": {"Zr": 0.018, "Co": 0.071}, "spins along a": {"Zr": 0.009, "Co": 0.063}}}, "ground_state": {"method": "r²SCAN", "program": "dft", "energy_above_hull_meV_per_atom": 54, "magnetic_order": "ferromagnetic"}, "notes_on_the_results": {"notes": ["Spin–orbit coupling is added to the collinear state by second variation. In r²SCAN the spin moments within atomic spheres are Zr 0.05, Co 1.55 μB.", "The easy axis is c. Spins at right angles to it, along a, cost 0.147 meV per magnetic atom more, so K = 1.07 MJ/m³, to within about 0.05 from the k-points and how they are summed.", "In meV per magnetic atom, the energy along a less that along c is made of +0.129 from spin–orbit coupling in second variation with smearing, +0.014 from removing the smearing and +0.004 from the dipolar fields between the atoms (without a sample's shape). Half the change in each element's spin–orbit energy is Zr +0.004, Co +0.124, Si +0.001. That splits what two elements cause together equally between them, and would add up to the first part if second order were exact.", "Orbital moments are means over a site's atoms, projected on orthogonalised (Löwdin) atomic orbitals, in second variation, and positive where parallel to the atom's spin.", "The dipolar part is summed over the spin density of the run without spin–orbit coupling. It leaves out each atom's field on itself, taking an atom to be all the points that lie nearest to it.", "In its projected form, r²SCAN sees the spin density only along the direction that is being tested, so a tilt of the spins away from that direction has no exchange field. Symmetry lets the spins cant when they lie along some of these directions. The projected form leaves out the energy of that canting, which can exceed the whole anisotropy, and reverse its sign.", "The finest k-mesh has 2,000 points. The directions' energies are summed on it by tetrahedra, which have no smearing but converge more slowly with the k-mesh. The density, the spin and orbital moments and the elements' shares have a Gaussian smearing of 0.1 eV. The PAW data and the cutoff, of 561 eV, are the defaults of the DFT code."]}, "run_times": {"this_property": ["r²SCAN single point (14 atoms, 250 k-points, spin-polarised): 37 s on 4 vCPUs (Intel Xeon).", "NumPy and SciPy, dipolar sum over the spin density: 10 s on 4 vCPUs (Intel Xeon).", "r²SCAN single point with force-theorem magnetic anisotropy, continued from the converged state (14 atoms, 250 k-points, 2,000-point k-mesh for the non-self-consistent bands, spin-polarised): 5.5 min on 4 vCPUs (Intel Xeon).", "Together these used 25 vCPU-minutes."]}}